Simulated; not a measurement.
{"formula": "RaSrAmSbO6", "space_group": "P-1", "property": "magnetic ground state among collinear orders", "method": {"name": "r²SCAN", "program": "dft", "known_error": "On compounds of Ce, Yb and the actinides in our tests, it told rightly whether a magnet has a net moment or is an antiferromagnet in 29 of 41, and gave moments to 30 of 43 that have no magnetic order."}, "notes": ["The moments are spins alone, and a site's is that within a sphere whose radius is about 0.4 of its atom's shortest bond.", "A label such as Am1 counts that element's sites, in the structure's order.", "The values with spin–orbit coupling rest on a further run, with no atom moved and the spins started along c. All the others leave it out.", "Nearly all the compounds of Am and Ra from which the hull is built are copies of like elements' compounds, so a missing competing phase is likelier than usual.", "A partly filled 5f shell has several states in r²SCAN, and a calculation can end in one that is up to 0.1 eV per atom above the lowest, with another gap and another ranking of the magnetic orders. In our tests against measurement, r²SCAN bound trivalent americium too weakly, by about 0.8 eV for each Am atom, and tetravalent by 0.4. So it can make americium divalent where it really isn't.", "The moments on americium are the spins alone, without the orbital moment. In trivalent americium, the usual kind, the orbital moment cancels the spin, so americium may really have no moment.", "r²SCAN puts the filled 5f levels of americium too high and the empty ones too low, so the real gap may be much wider than r²SCAN's, as it was by 1.5 to 2 eV in our tests of three dioxides.", "The ground state's two gaps alone don't show whether spin–orbit coupling has inverted the bands.", "With spin–orbit coupling a gap in r²SCAN is usually too narrow, unless the bands are inverted, so it needn't be nearer the real one than the gap without."], "caution": "Some of these results are doubtful; see the notes after them.", "values": {"magnetic_order": "ferromagnetic", "kind_of_order_is_decided_in_this_method": true, "net_moment_μB_per_formula_unit": 6.0, "magnetisation_T": 0.45, "site_moments_μB": {"Am1": 5.35, "Am2": 5.35}, "with_spin_orbit": {"sizes_of_spin_moments_μB": {"Am": 5.16}, "net_spin_moment_μB_per_formula_unit": 5.83}, "without_it_on_the_same_k_points": {"sizes_of_spin_moments_μB": {"Am": 5.35}, "net_spin_moment_μB_per_formula_unit": 6.0}, "list_of_orders": [{"order": "parallel spins", "energy_meV_per_magnetic_atom": 0}, {"order": "spins opposed in half of the Am1–Am2 pairs at 6.00 Å, half at 6.02 Å, none at 6.03 Å and half of the Am1–Am1 pairs at 6.06 Å", "energy_meV_per_magnetic_atom": 3.4}, {"order": "spins opposed in none of the Am1–Am2 pairs at 6.00 Å, none at 6.02 Å, all at 6.03 Å and all of the Am1–Am1 pairs at 6.06 Å", "energy_meV_per_magnetic_atom": 4.1}, {"order": "spins opposed in all of the Am1–Am2 pairs at 6.00 Å, all at 6.02 Å, none at 6.03 Å and all of the Am1–Am1 pairs at 6.06 Å", "energy_meV_per_magnetic_atom": 6.6}]}, "structure": {"cell": {"a": 6.059, "b": 6.036, "c": 8.487, "alpha": 90.25, "beta": 90.49, "gamma": 89.99}, "sites": [["Ra", "2i", 0.0029, 0.5083, 0.7492], ["Sr", "2i", 0.4985, 0.0197, 0.7517], ["Am", "1a", 0, 0, 0], ["Am", "1h", 0.5, 0.5, 0.5], ["Sb", "1b", 0, 0, 0.5], ["Sb", "1e", 0.5, 0.5, 0], ["O", "2i", 0.0686, -0.0129, 0.2685], ["O", "2i", 0.2232, 0.2416, 0.5242], ["O", "2i", 0.2478, 0.2875, 0.9895], ["O", "2i", 0.2459, 0.7854, 0.5403], ["O", "2i", 0.3008, 0.7606, 0.9587], ["O", "2i", 0.4595, 0.5456, 0.2316]], "relaxed_in": "r²SCAN", "starting_structure": "a guess, made by putting other elements into another crystal's structure, with its cell estimated from like compounds, by learned potentials and a fit to DFT's volumes"}, "ground_state": {"method": "r²SCAN", "program": "dft", "energy_above_hull_meV_per_atom": 28}, "notes_on_the_results": {"notes": ["By their coarse meshes of k-points, the list's energies can be several meV off.", "This is the lowest state found from 13 collinear starts. The list's distances and energies, per Am, are from rougher runs with fewer k-points, on the structure relaxed from parallel spins. With the full k-points, and relaxed only where that promised a gain, the best other state of short period (spins opposed in none of the Am1–Am2 pairs at 6.00 Å, none at 6.02 Å, all at 6.03 Å and all of Am1–Am1 at 6.06 Å) lies 4.4 meV per Am higher. An order that turns over less often, as with two layers up and two down, or unevenly, as with one spin in four, lies closer to parallel spins, at +3.4 meV per Am with the full k-points, but isn't counted as the best other state. The list leaves out further states, from +4.8 up."]}}